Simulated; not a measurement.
{"property": "adsorption energy", "adsorbate": "AlCl3", "adsorbate_name": "aluminium trichloride", "adsorbate_formula": "AlCl3", "surface": "bare monoclinic HfO₂(001)", "series": ["Adsorption of the methylaluminium chlorides on bare monoclinic HfO₂(001), changing the number of Cl", "Adsorption of compounds of Al on bare monoclinic HfO₂(001), changing the ligands", "Adsorption of AlCl3 on bare HfO₂, changing its form and face", "Adsorption of AlCl3 on monoclinic HfO₂(001), changing how the surface is ended"], "definition": "The energy of the slab with one adsorbate, less those of the relaxed clean slab and the free adsorbate, so that a negative one means binding. It has no zero-point, thermal or spin–orbit term.", "method": "Plane-wave PAW DFT, with a dipole correction and Gaussian smearing of 0.01 eV, extrapolated to none. r²SCAN+rVV10 relaxed the slabs at a cutoff of 570 eV with the Γ point. rev-vdW-DF2, RPBE-D3, HSE06-D3 and ωB97M-V are self-consistent single points on those structures, at 510 eV (570 for ωB97M-V). D3 is the dftd3 library's, with zero damping for RPBE and Becke–Johnson damping for HSE06. The free adsorbate is in a box, at Γ. The DFT code's cutoffs are the middle of a smooth edge, and its single points have its search for lower electronic states. The slab's runs have no spin, and that with the adsorbate was tested for a magnetic state.", "slab": "The slab was cut from the bulk crystal, with 4 trilayers, of which the lowest is held. Its back is bare and relaxed. Its cell has 64 O and 32 Hf, and one adsorbate on one side, which is 0.95 per nm².", "search": "The learned potential PET-MAD with D3 and another learned potential proposed poses from 208 starts and 48 further moves. DFT took a few steps in 13 trials, and went on to relax 3. The search was for the whole molecule, and didn't look for its reactions, whose products may lie much lower. Starts were put in contact, so a barrier may lie between the gas and a structure here.", "known_errors": "Against 25 measured energies of small molecules on bare MgO, TiO₂ and ZnO, r²SCAN+rVV10 passed our check. It missed them by 0.12 eV on average (20% of their mean), always binding too strongly, and changes between like cases by 0.08 eV (23%). The other methods' errors in the energies were 9% in rev-vdW-DF2, 17% in RPBE-D3, 24% in HSE06-D3 and 19% in ωB97M-V. None of those adsorbates had Al or Cl, so this case counts as unchecked. In 76 adsorptions of molecules on silicon and, less often, its oxide and nitride, mostly weak ones, the mean differences from our values corrected to CCSD(T) were 8% (0.05 eV) for r²SCAN+rVV10, 10% for rev-vdW-DF2, 12% for ωB97M-V, 15% for RPBE-D3 and 17% for HSE06-D3. In 70 random cases, two searches that were at least as thorough as this one differed by over 0.05 eV in five (by up to 1.2 eV, or about 50%), and in a sixth only one of them found a minimum with the molecule whole. So a lower structure is missed in a few per cent or more. In 25 cases, 1.3 to 2 times the area moved the energy by 0.02 eV on average (1%), and 0.19 at most. In 27 cases on nine crystalline faces, a slab half as thick again moved it by 0.01 eV on average (1%) and 0.08 at most, but on rutile TiO₂(110) the thickness moved it by up to 0.3 eV (12%).", "notes": ["The energies count from a single molecule, but its vapour can be largely dimers or larger clusters, from which it would bind less strongly.", "The energies here count from a higher, metastable form."], "adsorption_energy_eV": {"r²SCAN+rVV10": -3.65, "rev-vdW-DF2": -3.08, "RPBE-D3": -2.55, "HSE06-D3": -3.84, "ωB97M-V": -3.74}, "agreement": "The 5 functionals agree on the sign. They span 1.29 eV, or 35% of r²SCAN+rVV10's value.", "the_same_from_half_of_Al2Cl6_eV": {"r²SCAN+rVV10": -2.93, "rev-vdW-DF2": -2.44, "RPBE-D3": -1.98, "HSE06-D3": -3.13, "ωB97M-V": -3.06}, "lower_product_from_another_start": {"about": "So in r²SCAN+rVV10 the whole adsorbate is at best metastable. The barrier to this wasn't calculated and may be high, and other products may lie lower.", "binding": "It is split into AlCl2 (bonded to the surface's Hf and O) and Cl (bonded to the surface's Hf). Within the adsorbate 1 Al–Cl bond opened. Within the slab 2 Hf–O bonds opened and 1 Hf–O bond formed.", "energy_from_the_same_zero_eV": {"r²SCAN+rVV10": -5.08, "rev-vdW-DF2": -4.39, "RPBE-D3": -3.94, "HSE06-D3": -5.31, "ωB97M-V": -5.13}}, "log10_of_the_desorption_rate_per_s": {"about": "Only an estimate, which takes the binding energy for the barrier. Its prefactor of 1e16 per second is assumed, and could be off by two or three powers of ten. Each 0.1 eV of error in the energy is about another, and r²SCAN+rVV10 mostly binds too strongly, so the true rate is probably higher, and may lie outside the range. A reaction may come first.", "150 °C": {"r²SCAN+rVV10": -27, "range_over_the_functionals": [-30, -14]}, "300 °C": {"r²SCAN+rVV10": -16, "range_over_the_functionals": [-18, -6]}}, "in_r²SCAN+rVV10": {"geometry": {"about": "A bond here is a distance within 0.4 Å of the sum of two covalent radii, or 0.3 Å with H.", "binding": "2 of its Cl are each bonded to 2 Hf of the surface; its Al is bonded to 2 O of the surface.", "bonds_to_the_surface": {"adsorbate Cl (which had bonds to 1 Al) to surface Hf (which had bonds to 5 O)": {"ang": [2.54, 2.63], "bond_index_ICOBI": [0.48, 0.41]}, "adsorbate Al (which had bonds to 3 Cl) to surface O (which had bonds to 2 Hf)": {"ang": [1.83, 1.84], "bond_index_ICOBI": [0.56, 0.53]}, "adsorbate Cl (which had bonds to 1 Al) to surface Hf (which had bonds to 6 O)": {"ang": [2.8, 3.06], "bond_index_ICOBI": [0.27, 0.15]}}, "height_of_its_lowest_Cl_over_the_outermost_O_ang": 1.16, "its_most_changed_bonds_free_and_adsorbed_ang": {"Al–Cl": [[2.066, 2.392], [2.066, 2.26], [2.066, 2.135]]}, "angles_free_and_adsorbed_deg": {"at its bonded Al": [[120.0, 120.0, 120.0], [87.0, 91.8, 177.5]]}, "largest_move_in_the_slab_but_for_H_ang": {"O": 0.37}, "shortest_distance_to_its_periodic_images_ang": 7.36}, "parts_of_the_energy_eV": {"straining_the_slab": 2.05, "straining_the_adsorbate": 2.52, "joining_the_two_in_those_shapes": -8.22}, "rVV10's_term_within_the_whole_eV": -0.5, "bader_charges_e": {"net_on_the_adsorbate's_atoms": 0.2, "at_its_closest_bonds_before_and_after": {"surface Hf (which had bonds to 5 O)": [2.65, 2.67], "adsorbate Al (which had bonds to 3 Cl)": [2.44, 2.53], "surface O (which had bonds to 2 Hf)": [-1.32, -1.51], "adsorbate Cl (which had bonds to 1 Al)": [-0.81, -0.73]}}, "dipole_of_the_free_adsorbate_debye": 0.0, "shift_of_the_vacuum_level_on_adsorption_eV": 0.88, "vibrations": {"about": "Harmonic and unscaled. The slab is fixed but for atoms bonded to the adsorbate (unless 6.5 or more times as heavy as their partner), so some modes are partly the slab's. The zero-point change is with all of it fixed. The adsorbed list has only modes with over 12% of their kinetic energy on the adsorbate, so it may lack the Al–O stretching against the surface, in which mostly the slab's lighter atom moves. Modes against the surface are rough, and those under 100 cm⁻¹ aren't listed.", "free_per_cm": [626, 624, 385, 200, 146, 145], "adsorbed_per_cm": [653, 601, 512, 483, 444, 396, 382, 344, 294, 262, 247, 230, 223, 211, 190, 185, 168, 157, 150, 148, 134, 123, 113], "change_of_zero_point_energy_on_adsorption_eV": 0.06}, "structure": {"about": "In Å, from the slab's nearest atom, with z along the outward normal.", "cell_ang": [[10.179, 0.0, 0.0], [0.0, 10.368, 0.0], [0.0, 0.0, 31.0]], "adsorbate": ["Al 0.89 1.04 1.21", "Cl -0.78 2.56 1.34", "Cl 2.72 -0.51 1.13", "Cl 0.90 0.77 3.33"], "nearest_atoms_of_the_slab": ["O 0.00 0.00 0.00", "O 1.93 2.14 0.18", "Hf 3.48 0.99 -0.76", "Hf -1.88 1.31 -0.70", "O -3.26 2.47 0.06", "Hf 1.11 -1.52 -0.93", "O 1.99 -3.04 0.08", "O 5.18 -0.01 -0.33", "O -0.56 2.42 -1.62", "O -0.22 5.11 -0.21", "Hf 0.87 3.67 -0.98", "O 2.67 -0.44 -1.95"]}}, "orbital_levels_from_the_vacuum_eV": {"about": "A thin slab's edges differ from a thick crystal's, and may be those of either face. An empty level within 1.2 eV of the vacuum is left out.", "r²SCAN+rVV10": {"clean_slab_over_the_whole_zone": {"highest_filled": -7.39, "lowest_empty": -3.16}, "free_adsorbate": {"highest_filled": -8.32, "lowest_empty": -1.8}, "with_the_adsorbate_on_the_mesh": {"highest_filled": -7.59, "lowest_empty": -4.03, "shares_of_those_on_the_adsorbate": [0.92, 0.0]}}, "HSE06": {"clean_slab_over_the_whole_zone": {"highest_filled": -8.09, "lowest_empty": -2.76}, "free_adsorbate": {"highest_filled": -9.01, "lowest_empty": -1.85}, "with_the_adsorbate_on_the_mesh": {"highest_filled": -8.23, "lowest_empty": -3.66, "shares_of_those_on_the_adsorbate": [0.91, 0.0]}}}, "runs_below": "They are those on the slab with its adsorbate, and any that ran out of memory. The references' had like inputs, and are left out with their warnings. The first steps were stopped after six on purpose, which the DFT code can call a failure.", "run_times": ["relaxations with a learned potential, and not DFT (100 atoms): 20 s on one shared H100.", "search for poses with the learned potential PET-MAD-S 1.6.0 and D3 (100 atoms): 626 s on 16 vCPUs (Intel Xeon).", "r²SCAN+rVV10 first steps from several poses in the DFT code, 4 runs (100 atoms): 174 to 439 s each on 8 vCPUs (AMD EPYC).", "r²SCAN+rVV10 relaxation, 3 runs (100 atoms): 44 to 185 s each on 8 vCPUs (AMD EPYC).", "r²SCAN+rVV10 forces at displaced structures, for vibrations, in the DFT code (100 atoms): 2,605 s on 8 vCPUs (Intel Xeon).", "r²SCAN+rVV10 single point, 2 runs (100 atoms): 171 to 337 s each on 8 vCPUs (AMD EPYC).", "rev-vdW-DF2 and RPBE single points, 2 runs (100 atoms): 41 to 88 s each on 8 vCPUs (AMD EPYC).", "HSE06 single point, 2 runs (100 atoms): 14 to 17 s each on one H200.", "ωB97M-V single point, 2 runs (100 atoms): 27 to 29 s each on one H200."]}